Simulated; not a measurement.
{"formula": "Bi2ClF5", "space_group": "Immm", "property": "orbital make-up of the electronic states", "method": {"name": "r²SCAN, with Löwdin's projections of the states", "program": "our DFT code", "known_error": "In our tests on 61 crystals, our DFT code and VASP agreed within 0.05 eV on a centre and 1 point on a share nine times in ten, but another choice of orbitals often changes a share by 10 to 60% of itself, and typically moves a centre by 0.1 eV, or by 0.3 for an early metal's d and 0.7 for a metal's p."}, "notes": ["Our DFT code projects the states on free atoms' orbitals, made orthogonal by Löwdin's method, and our own script averages over energy, so counts and shares are approximate.", "A shell's centre is the mean energy of the middle 80% of its filled states, over all its element's atoms, and its marks are the means around their 10% and 90% points. Its count includes its share of the bonds, so a formally empty shell has one too.", "What a shell has below the lowest energy that is counted, as in the 2s bands of N, O and F, is left out, so its count can be short.", "Energies are from the valence-band top, and states are counted down to −12 eV, or −17 for Bi 6s. A shell may have gaps between its marks, so its centre is a mean and needn't be a level. Weight in a distant band can pull a mark far out, and the centre too.", "The shares of the highest filled and the lowest empty state are means over any states that are degenerate with them. Those within 0.3 eV can differ, since a flatter band nearby can outweigh that state.", "The rest of the states lies in shells that aren't named, such as most elements' outer s, or in no orbital, as between the atoms.", "These states are calculated without spin–orbit coupling, which would split Bi 6p.", "The remaining notes are on the crystal's structure and ground state.", "Without spin–orbit coupling, the gap in r²SCAN of a compound of Pb, Bi or Po can be far wider than the real one, as it is in PbTe and Bi₂Te₃.", "With spin–orbit coupling a gap in r²SCAN is usually too narrow, so it needn't be nearer the real one than the gap without."], "structure": {"cell": {"a": 3.867, "b": 7.215, "c": 9.126}, "sites": [["Bi", "4i", 0, 0, 0.2605], ["Cl", "2b", 0, 0.5, 0.5], ["F", "2c", 0.5, 0.5, 0], ["F", "8l", 0, 0.3224, 0.1789]], "relaxed_in": "r²SCAN", "starting_structure": "a calculated one from the Alexandria database"}, "values": {"filled_shells": {"Bi 6s": {"electrons_per_atom": 1.9, "centre_eV": -7.6, "lower_mark_eV": -9.8, "upper_mark_eV": -0.8}, "Bi 6p": {"electrons_per_atom": 1.0, "centre_eV": -4.08, "lower_mark_eV": -5.0, "upper_mark_eV": -1.9}, "Cl 3p": {"electrons_per_atom": 5.6, "centre_eV": -0.76, "lower_mark_eV": -2.7, "upper_mark_eV": -0.3}, "F 2p": {"electrons_per_atom": 5.6, "centre_eV": -2.97, "lower_mark_eV": -5.0, "upper_mark_eV": -1.6}}, "shares_within_0.3_eV_of_the_valence_band_top_percent": {"Cl 3p": 66, "F 2p": 22, "Bi 6s": 11, "Bi 6p": 1, "the rest": 1}, "shares_within_0.3_eV_of_the_conduction_band_bottom_percent": {"Bi 6p": 76, "F 2p": 7, "Cl 3p": 1, "the rest": 16}, "shares_of_the_highest_filled_state_percent": {"Cl 3p": 47, "F 2p": 31, "Bi 6s": 21, "the rest": 1}, "shares_of_the_lowest_empty_state_percent": {"Bi 6p": 72, "F 2p": 8, "the rest": 20}}, "ground_state": {"method": "r²SCAN", "program": "our DFT code", "energy_above_hull_meV_per_atom": 17, "magnetic_order": "none"}, "run_times": {"this_property": ["Our DFT code, r²SCAN single point with density of states (8 atoms, 8×8×8 k-mesh, 16×16×16 k-mesh for the density of states): 14 s on 16 vCPUs (AMD EPYC)."]}}